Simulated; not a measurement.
{"formula": "Na7O2Br3", "space_group": "I4/mmm", "property": "effective masses", "method": {"name": "r²SCAN without spin–orbit coupling or phonons, as the bare bands' conductivity masses, averaged over each edge's carriers at 300 K", "program": "The DFT code and BoltzTraP2 26.3.1", "known_error": "We have no test on bands as narrow as its holes', whose masses depend strongly on the functional, and whose real carriers often hop as small polarons, while in our tests the electrons' masses of 12 semiconductors were 8% off HSE06's."}, "notes": ["A carrier's mass is the harmonic mean over directions.", "The distance to the next band is the least at one k-point, among the states within 0.1 eV of the edge.", "Values are capped at 50 mₑ. A heavier mass is only rough, and the interpolation's noise can make it far too light.", "The remaining notes are on the crystal's structure and ground state.", "The gap in r²SCAN is typically 20 to 30% too narrow, by our tests."], "values": {"electron_mass_mₑ": 0.35, "electron_masses_by_direction_mₑ": {"in the ab plane": 0.34, "along c": 0.35}, "electron_density_of_states_mass_mₑ": 0.34, "effective_density_of_conduction_states_at_300_K_per_cm3": 5e+18, "conduction_bottom_at": "Γ", "distance_to_the_next_conduction_band_eV": 1.32, "hole_mass_mₑ": 6.3, "hole_masses_by_direction_mₑ": {"in the ab plane": 4.3, "along c": "over 50"}, "hole_density_of_states_mass_mₑ": 9.0, "effective_density_of_valence_states_at_300_K_per_cm3": 6.7e+20, "valence_top_at": "Γ", "distance_to_the_next_valence_band_eV": 0.0}, "structure": {"cell": {"a": 4.508, "c": 23.898}, "sites": [["Na", "2a", 0, 0, 0], ["Na", "4e", 0, 0, 0.1895], ["Na", "8g", 0, 0.5, 0.0951], ["O", "4e", 0, 0, 0.0953], ["Br", "2b", 0, 0, 0.5], ["Br", "4e", 0, 0, 0.312]], "relaxed_in": "r²SCAN", "starting_structure": "a calculated one, made by putting other elements into a structure from the Materials Project or the Crystallography Open Database and relaxing it with the learned potential PET-OMat"}, "ground_state": {"method": "r²SCAN", "program": "dft", "energy_above_hull_meV_per_atom": 1, "magnetic_order": "none"}, "notes_on_the_results": {"notes": ["Holes, whose edge lies at Γ: 4.26 mₑ in the ab plane and 130 along c, with a harmonic mean of 6.29. Their density-of-states mass, with all bands and valleys, is 8.97 mₑ. Two bands meet at the edge, to within 5 meV."]}, "run_times": {"this_property": ["r²SCAN single point with band energies, 3 runs (12 atoms, 49 k-points): from 9 s (bands at 30 k-points) to 12 s (bands at 69 k-points) on 4 vCPUs (Intel Xeon), summing to 31 s.", "r²SCAN single point with band energies, 3 runs (12 atoms, 49 k-points): from 8 s (bands at 85 k-points) to 15 s (bands at 320 k-points) on 16 vCPUs (AMD EPYC), summing to 32 s.", "BoltzTraP2, band interpolation and Boltzmann transport (12 atoms, 7 bands, 185 irreducible k-points): 10 s on 4 vCPUs (Intel Xeon).", "Together these used 11 vCPU-minutes."]}}